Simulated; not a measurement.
{"material": "Ni(111) on BeAl₂O₄(100) (olivine structure)", "family": "metal films on oxides and halides", "design": {"metal": "Ni(111)", "substrate": "BeAl2O4(100)"}, "interface": "Ni(111) on BeAl₂O₄(100) (olivine structure)", "metal_structure": "fcc", "model": "A clean film on a clean face, at 0 K. It is strained to a common cell with at least six of its atoms to a layer, and never to a smaller one or a multiple of that, even where the two lattices match, so it usually meets the face at many different sites. The work of adhesion is the work to part them, or twice the metal's surface energy if that is less. The contact angle follows from it by the Young–Dupré equation.", "method": "r²SCAN+rVV10 with PAW at 450 eV, in the DFT code. The learned potential PET-MAD searched for the face's reconstruction and the film's placing, and DFT relaxed the lowest that it found, with the ceramic's lower half held and the film's outer layers rigid. There is no dipole correction. Each material's crystal and surface energy, and an insulator's band edges, were calculated once beforehand, and aren't among this design's timed runs.", "check_against_measurements": {"summary": "The work of adhesion was compared with published wetting, mostly read at second hand (Harding 1970, Ogino 1973, Li 1992, Gladkikh 2015, and others). Nearly all is of liquid drops, whose works were divided by 0.78, the median ratio of the liquids' measured tensions to the calculated surface energies. On 46 pairs, changes were 0.73 J/m² off, against 0.84 for predicting none, but changes of substrate alone were no better than predicting none, and Fe, Co and Ni on silica came out about 1 J/m² too low. So the least change is supported only for a change of metal. A single contact angle, fitted to all pairs, does better, at 0.60. Pairs that reacted in the laboratory were left out, though some are allowed here, such as Ti on MgO. The angle was not scored, and the height and the barrier are unchecked. Three pairs that were found later, on Y₂O₃ and BaTiO₃, were missed by 0.4 to 0.6 J/m², and leave those figures nearly as they are. Only 16 of the listed crystals were compared, so the rest are unchecked, as are films of Sb, Bi and compounds.", "properties": {"work of adhesion": {"bar": "missed, with an error in a change of 0.73 J/m² where at most 0.45 was allowed, and 73% of signs right where 80% were needed", "least_change_taken_as_resolved": "0.8 J/m²"}}, "failed": {"a work of adhesion's change between two substrates": "an error in a change of 0.68 J/m², against a bar of 0.45 and 0.60 for predicting no change"}}, "warnings": ["The pair was screened for reactions by a potential with no spin, which can miss this metal's."], "work_of_adhesion_J_per_m2": 1.83, "work_to_part_J_per_m2": 1.83, "work_to_part_before_sides_relax_J_per_m2": 2.68, "work_to_part_by_PET_MAD_J_per_m2": 1.44, "given_back_as_sides_relax_J_per_m2": {"film": 0.35, "ceramic": 0.5}, "contact_angle_degrees": 105, "metal_surface_energy_J_per_m2": 2.47, "ceramic_surface_energy_mean_of_both_faces_J_per_m2": 2.44, "first_layer_above_highest_ceramic_atom_angstrom": 1.88, "first_layer_to_nearest_ceramic_atom": {"Ni–Al": {"least_angstrom": 2.32, "mean_angstrom": 2.71, "film_atoms": 14, "film_atoms_near_the_least": 7, "near_means_within_angstrom": 0.35}, "Ni–O": {"least_angstrom": 2.09, "mean_angstrom": 2.69, "film_atoms": 14, "film_atoms_near_the_least": 5, "near_means_within_angstrom": 0.35}, "Ni–Be": {"least_angstrom": 2.56, "mean_angstrom": 3.44, "film_atoms": 14, "film_atoms_near_the_least": 1, "near_means_within_angstrom": 0.35}}, "in_the_top_angstrom_of_a_cell_of_the_bare_face": "4 O, 1 Al and 1 Be", "area_angstrom2": 72.4, "film_principal_strains": [0.0401, -0.0446], "angle_as_laid_between_film_shortest_in_plane_bond_and_face_shortest_repeat_degrees": 27.9, "k_mesh": [6, 2, 1], "electron_barrier_with_HSE06_edges_eV": 5.16, "ceramic_HSE06_gap_on_its_mesh_eV": 8.39, "barrier_range_over_the_middle_atoms_eV": 0.53, "barrier_definition": "The bulk's HSE06 conduction edge, lined up on the electrostatic potential at the slab's middle atoms, less the slab's r²SCAN+rVV10 Fermi level. The range is the span of those atoms' line-ups. That span is between single sites of a thin, relaxed slab, and isn't the mean's error. In 173 test designs the innermost atoms alone moved the mean by at most about 0.25 eV.", "bulk_HSE06_and_r2SCAN_edges_seconds_on_16_CPUs": 66, "crystals": ["BeAl₂O₄ is indexed in Pnma, with a = 9.386 Å, b = 5.464 Å, c = 4.415 Å, as DFT relaxed it. It started from the Crystallography Open Database's entry 9005861, which PET-MAD relaxed first."], "structure_relaxed_by_PET_MAD": {"cell_angstrom": [[0.0, 4.415, 0.0], [-16.392, 0.0, 0.0], [0.0, 0.0, 27.073]], "elements": ["Al", "Al", "Al", "O", "O", "O", "O", "O", "O", "Be", "Be", "Be", "O", "O", "O", "O", "O", "O", "Al", "Al", "Al", "Al", "Al", "Al", "O", "O", "O", "O", "O", "O", "Be", "Be", "Be", "O", "O", "O", "O", "O", "O", "Al", "Al", "Al", "Al", "Al", "Al", "O", "O", "O", "O", "O", "O", "Be", "Be", "Be", "O", "O", "O", "O", "O", "O", "Al", "Al", "Al", "Al", "Al", "Al", "O", "O", "O", "O", "O", "O", "Be", "Be", "Be", "O", "O", "O", "O", "O", "O", "Al", "Al", "Al", "Ni", "Ni", "Ni", "Ni", "Ni", "Ni", "Ni", "Ni", "Ni", "Ni", "Ni", "Ni", "Ni", "Ni", "Ni", "Ni", "Ni", "Ni", "Ni", "Ni", "Ni", "Ni", "Ni", "Ni", "Ni", "Ni", "Ni", "Ni", "Ni", "Ni", "Ni", "Ni", "Ni", "Ni", "Ni", "Ni", "Ni", "Ni", "Ni", "Ni", "Ni", "Ni", "Ni", "Ni", "Ni", "Ni", "Ni", "Ni", "Ni", "Ni", "Ni", "Ni", "Ni", "Ni", "Ni", "Ni"], "positions_angstrom": [[-4.1, 4.145, 5.519], [-9.564, 4.145, 5.519], [-15.027, 4.145, 5.519], [-0.084, 3.33, 5.5], [-5.548, 3.33, 5.5], [-11.012, 3.33, 5.5], [-2.651, 3.331, 5.5], [-8.115, 3.331, 5.5], [-13.579, 3.331, 5.5], [-1.367, 4.084, 6.069], [-6.831, 4.084, 6.069], [-12.295, 4.084, 6.069], [-1.367, 1.17, 6.333], [-6.831, 1.17, 6.333], [-12.295, 1.17, 6.333], [-4.099, 1.15, 6.449], [-9.563, 1.15, 6.449], [-15.027, 1.15, 6.449], [-0.07, 2.179, 7.04], [-5.534, 2.179, 7.04], [-10.998, 2.179, 7.04], [-2.664, 2.179, 7.04], [-8.128, 2.179, 7.04], [-13.592, 2.179, 7.04], [-1.367, 3.322, 7.7], [-6.831, 3.322, 7.7], [-12.295, 3.322, 7.7], [-4.099, 3.178, 7.851], [-9.563, 3.178, 7.851], [-15.027, 3.178, 7.851], [-4.099, 0.302, 8.078], [-9.563, 0.302, 8.078], [-15.027, 0.302, 8.078], [-5.369, 1.089, 8.639], [-10.833, 1.089, 8.639], [-16.297, 1.089, 8.639], [-2.829, 1.089, 8.64], [-8.293, 1.089, 8.64], [-13.757, 1.089, 8.64], [-1.366, 0.024, 9.202], [-6.83, 0.024, 9.202], [-12.294, 0.024, 9.202], [-4.1, 2.252, 9.622], [-9.566, 2.236, 9.657], [-15.026, 2.236, 9.657], [-0.083, 3.294, 10.222], [-5.567, 3.296, 10.198], [-11.017, 3.294, 10.212], [-2.636, 3.295, 10.199], [-8.12, 3.293, 10.223], [-13.578, 3.294, 10.212], [-1.358, 2.509, 10.841], [-6.844, 2.509, 10.841], [-12.297, 2.509, 10.828], [-1.358, 0.953, 10.955], [-6.843, 0.953, 10.957], [-12.297, 0.954, 10.951], [-4.102, 1.154, 11.114], [-9.567, 1.145, 11.195], [-15.029, 1.145, 11.195], [-16.35, 4.395, 11.816], [-5.435, 4.412, 11.758], [-10.893, 4.404, 11.799], [-2.768, 4.411, 11.757], [-8.245, 4.394, 11.815], [-13.702, 4.402, 11.796], [-1.374, 3.326, 12.38], [-6.829, 3.326, 12.381], [-12.298, 3.332, 12.357], [-4.102, 3.458, 12.495], [-9.577, 3.425, 12.573], [-15.02, 3.425, 12.573], [-4.1, 1.952, 12.574], [-9.572, 1.907, 12.741], [-15.024, 1.907, 12.74], [-5.382, 1.197, 13.286], [-10.894, 1.166, 13.368], [-16.335, 1.173, 13.386], [-2.82, 1.196, 13.281], [-8.262, 1.173, 13.386], [-13.704, 1.165, 13.368], [-1.389, 2.159, 13.702], [-6.817, 2.159, 13.702], [-12.299, 2.181, 13.658], [-9.927, 7.587, 15.567], [-8.642, 5.377, 15.389], [-12.305, 7.632, 15.714], [-11.049, 5.362, 15.432], [-14.683, 7.584, 15.564], [-13.557, 5.36, 15.429], [-17.035, 7.611, 15.717], [-15.964, 5.372, 15.386], [-19.362, 7.584, 15.632], [-18.307, 5.365, 15.789], [-21.64, 7.591, 15.634], [-20.5, 5.306, 14.838], [-23.967, 7.611, 15.714], [-22.694, 5.369, 15.791], [-9.973, 4.564, 17.508], [-8.81, 6.741, 17.559], [-12.319, 4.634, 17.572], [-11.133, 6.767, 17.571], [-14.664, 4.564, 17.503], [-13.499, 6.769, 17.568], [-16.992, 4.584, 17.626], [-15.822, 6.737, 17.56], [-19.373, 4.489, 17.631], [-18.18, 6.777, 17.649], [-21.659, 4.487, 17.641], [-20.513, 6.635, 17.515], [-24.037, 4.586, 17.621], [-22.846, 6.776, 17.651], [-9.978, 5.941, 19.572], [-8.807, 3.733, 19.572], [-12.319, 5.941, 19.572], [-11.149, 3.733, 19.572], [-14.661, 5.941, 19.572], [-13.49, 3.733, 19.572], [-17.003, 5.941, 19.572], [-15.832, 3.733, 19.572], [-19.344, 5.941, 19.572], [-18.174, 3.733, 19.572], [-21.686, 5.941, 19.572], [-20.515, 3.733, 19.572], [-24.028, 5.941, 19.572], [-22.857, 3.733, 19.572], [-9.978, 7.412, 21.573], [-8.807, 5.205, 21.573], [-12.319, 7.412, 21.573], [-11.149, 5.205, 21.573], [-14.661, 7.412, 21.573], [-13.49, 5.205, 21.573], [-17.003, 7.412, 21.573], [-15.832, 5.205, 21.573], [-19.344, 7.412, 21.573], [-18.174, 5.205, 21.573], [-21.686, 7.412, 21.573], [-20.515, 5.205, 21.573], [-24.028, 7.412, 21.573], [-22.857, 5.205, 21.573]]}, "structure_relaxed_by_DFT": {"cell_angstrom": [[0.0, 4.415, 0.0], [-16.392, 0.0, 0.0], [0.0, 0.0, 27.073]], "elements": ["Al", "Al", "Al", "O", "O", "O", "O", "O", "O", "Be", "Be", "Be", "O", "O", "O", "O", "O", "O", "Al", "Al", "Al", "Al", "Al", "Al", "O", "O", "O", "O", "O", "O", "Be", "Be", "Be", "O", "O", "O", "O", "O", "O", "Al", "Al", "Al", "Al", "Al", "Al", "O", "O", "O", "O", "O", "O", "Be", "Be", "Be", "O", "O", "O", "O", "O", "O", "Al", "Al", "Al", "Al", "Al", "Al", "O", "O", "O", "O", "O", "O", "Be", "Be", "Be", "O", "O", "O", "O", "O", "O", "Al", "Al", "Al", "Ni", "Ni", "Ni", "Ni", "Ni", "Ni", "Ni", "Ni", "Ni", "Ni", "Ni", "Ni", "Ni", "Ni", "Ni", "Ni", "Ni", "Ni", "Ni", "Ni", "Ni", "Ni", "Ni", "Ni", "Ni", "Ni", "Ni", "Ni", "Ni", "Ni", "Ni", "Ni", "Ni", "Ni", "Ni", "Ni", "Ni", "Ni", "Ni", "Ni", "Ni", "Ni", "Ni", "Ni", "Ni", "Ni", "Ni", "Ni", "Ni", "Ni", "Ni", "Ni", "Ni", "Ni", "Ni", "Ni"], "positions_angstrom": [[-4.1, 4.145, 5.519], [-9.564, 4.145, 5.519], [-15.027, 4.145, 5.519], [-0.084, 3.33, 5.5], [-5.548, 3.33, 5.5], [-11.012, 3.33, 5.5], [-2.651, 3.331, 5.5], [-8.115, 3.331, 5.5], [-13.579, 3.331, 5.5], [-1.367, 4.084, 6.069], [-6.831, 4.084, 6.069], [-12.295, 4.084, 6.069], [-1.367, 1.17, 6.333], [-6.831, 1.17, 6.333], [-12.295, 1.17, 6.333], [-4.099, 1.15, 6.449], [-9.563, 1.15, 6.449], [-15.027, 1.15, 6.449], [-0.07, 2.179, 7.04], [-5.534, 2.179, 7.04], [-10.998, 2.179, 7.04], [-2.664, 2.179, 7.04], [-8.128, 2.179, 7.04], [-13.592, 2.179, 7.04], [-1.367, 3.322, 7.7], [-6.831, 3.322, 7.7], [-12.295, 3.322, 7.7], [-4.099, 3.178, 7.851], [-9.563, 3.178, 7.851], [-15.027, 3.178, 7.851], [-4.099, 0.302, 8.078], [-9.563, 0.302, 8.078], [-15.027, 0.302, 8.078], [-5.369, 1.089, 8.639], [-10.833, 1.089, 8.639], [-16.297, 1.089, 8.639], [-2.829, 1.089, 8.64], [-8.293, 1.089, 8.64], [-13.757, 1.089, 8.64], [-1.366, 0.024, 9.202], [-6.83, 0.024, 9.202], [-12.294, 0.024, 9.202], [-4.1, 2.249, 9.619], [-9.566, 2.237, 9.644], [-15.026, 2.237, 9.643], [-0.08, 3.293, 10.219], [-5.562, 3.296, 10.2], [-11.015, 3.294, 10.208], [-2.64, 3.296, 10.199], [-8.121, 3.293, 10.22], [-13.579, 3.294, 10.208], [-1.36, 2.508, 10.827], [-6.843, 2.508, 10.828], [-12.297, 2.508, 10.814], [-1.36, 0.954, 10.949], [-6.842, 0.954, 10.949], [-12.297, 0.956, 10.944], [-4.101, 1.155, 11.126], [-9.57, 1.142, 11.183], [-15.026, 1.142, 11.182], [-16.349, 4.396, 11.806], [-5.435, 4.411, 11.759], [-10.895, 4.404, 11.79], [-2.768, 4.412, 11.758], [-8.246, 4.396, 11.806], [-13.702, 4.403, 11.788], [-1.372, 3.327, 12.363], [-6.832, 3.327, 12.364], [-12.298, 3.334, 12.34], [-4.102, 3.453, 12.503], [-9.579, 3.422, 12.57], [-15.018, 3.421, 12.57], [-4.102, 1.943, 12.59], [-9.575, 1.899, 12.711], [-15.024, 1.898, 12.71], [-5.396, 1.194, 13.283], [-10.9, 1.166, 13.345], [-16.338, 1.168, 13.345], [-2.81, 1.192, 13.286], [-8.262, 1.168, 13.348], [-13.701, 1.165, 13.344], [-1.375, 2.159, 13.663], [-6.832, 2.158, 13.665], [-12.301, 2.18, 13.623], [-9.937, 7.565, 15.55], [-8.675, 5.341, 15.382], [-12.316, 7.582, 15.722], [-11.075, 5.332, 15.436], [-14.694, 7.57, 15.549], [-13.552, 5.337, 15.432], [-17.054, 7.572, 15.727], [-15.953, 5.343, 15.381], [-19.367, 7.552, 15.651], [-18.293, 5.333, 15.762], [-21.658, 7.548, 15.651], [-20.513, 5.266, 14.9], [-23.97, 7.571, 15.727], [-22.729, 5.328, 15.768], [-9.958, 4.545, 17.519], [-8.807, 6.725, 17.567], [-12.311, 4.595, 17.57], [-11.131, 6.745, 17.579], [-14.663, 4.546, 17.518], [-13.495, 6.744, 17.578], [-16.992, 4.563, 17.63], [-15.818, 6.727, 17.567], [-19.361, 4.506, 17.651], [-18.177, 6.754, 17.653], [-21.654, 4.505, 17.652], [-20.509, 6.67, 17.567], [-24.024, 4.559, 17.632], [-22.84, 6.753, 17.654], [-9.97, 5.947, 19.598], [-8.799, 3.739, 19.598], [-12.311, 5.947, 19.598], [-11.14, 3.739, 19.598], [-14.653, 5.947, 19.598], [-13.482, 3.739, 19.598], [-16.995, 5.947, 19.598], [-15.824, 3.739, 19.598], [-19.336, 5.947, 19.598], [-18.166, 3.739, 19.598], [-21.678, 5.947, 19.598], [-20.507, 3.739, 19.598], [-24.02, 5.947, 19.598], [-22.849, 3.739, 19.598], [-9.97, 7.419, 21.599], [-8.799, 5.211, 21.599], [-12.311, 7.419, 21.599], [-11.14, 5.211, 21.599], [-14.653, 7.419, 21.599], [-13.482, 5.211, 21.599], [-16.995, 7.419, 21.599], [-15.824, 5.211, 21.599], [-19.336, 7.419, 21.599], [-18.166, 5.211, 21.599], [-21.678, 7.419, 21.599], [-20.507, 5.211, 21.599], [-24.02, 7.419, 21.599], [-22.849, 5.211, 21.599]]}, "notes_on_the_results": {"warnings": ["The ceramic's top, from which the height is taken, is at its highest Al, and 0.32 Å above the bare face's. Of the atoms in its outer 1 Å, 3 of 3 Al have risen by 0.30 to 0.35 Å and 1 of 3 Be has sunk by 0.19 Å. The rest have kept their heights within 0.1 Å."]}, "run_times": ["search of a film's placings with PET-MAD (140 atoms): 157 s on 16 vCPUs (AMD EPYC).", "r²SCAN+rVV10 relaxation of a slab (140 atoms): 516 s on 60 vCPUs (Intel Xeon).", "r²SCAN+rVV10 relaxation of a slab, 4 runs (56 to 84 atoms): 56 to 2,393 s each on 16 vCPUs (AMD EPYC, Intel Xeon).", "r²SCAN+rVV10 levels of a slab (140 atoms): 152 s on 60 vCPUs (Intel Xeon)."]}